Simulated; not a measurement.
{"step": "SiH3N(CH3)2* → SiH2N(CH3)2* + H*", "covered_by": "Ta*, 27 in the cell, or 17.7 a nm²", "face": "TaSi₂(10-12)", "about": "Part of a network of reactions for the thermal atomic layer deposition of TaSi2 on itself. The slab was cut from the crystal at rev-vdW-DF2's lattice (a = 4.800, c = 6.586 Å), and is 7.6 Å thick, with its lowest 52% of atoms held and Si outermost. In rev-vdW-DF2 it had the lowest surface energy of 24 endings of 6 low-index faces that aren't polar, each in its smallest cell, at chemical potentials midway between those of the film's equilibria with its two neighbouring solids. In rev-vdW-DF2's tests of this slab with Cl, CO and an adatom, a finer k-mesh than the energies' moved an energy of adsorption by up to 0.009 eV (0.6%), a wider cell (where the site was the same) by 0.01 eV (0.7%), and more held layers by 0.06 eV (3.8%), where the percentages are of those energies' mean size.", "method": "Plane-wave PAW DFT in our DFT code. rev-vdW-DF2 made the structures and vibrations, from starts that learned potentials proposed, and r²SCAN+rVV10, optB88-vdW and RPBE are single points on those structures. optB88-vdW is close kin to rev-vdW-DF2, so their agreement shows little. RPBE has no dispersion, so it binds large fragments too weakly, to the slab and to each other. A star marks what is adsorbed. Energies are electronic, with no zero-point energy unless they say so. PET-MAD ran with D3 dispersion. The slab is Ta27Si60, with its lowest 45 atoms held, in a cell of 1.53 nm² by 27.5 Å, with a dipole correction. Its k-mesh is 2×2 shifted for structures and 3×3 shifted for energies, which are extrapolated from a Gaussian smearing of 0.2 eV. Each energy had a search for lower electronic states. rev-vdW-DF2's also tested for a magnet, and the other methods have spin only where it found one. In a bond or a structure the slab's atoms are marked (s) and the layer's (l), and z is from the slab's highest atom under the layer alone. Atoms count as bonded within 1.22 times the sum of their covalent radii plus 0.1 Å, and hollows of different stacking aren't told apart. Wavenumbers are with the slab held still, so by the reduced mass the stretch of a bond to one of its atoms is too low, by up to about half where that atom is much the lighter. The layer is held still too, so the stretch of a heavy atom's bond to one of its light atoms can be several times too low. The layer serves as the surface. Its atoms stay near their places in the lowest arrangement found in which all touch the slab, and none of the slab's moves by over about 1.8 Å. Each energy is taken against that layer alone. Whatever the equation names is added to the whole layer. Whether such a layer would form, or last at a process's temperature, isn't tested here. Each reactant and product is at its lowest found, in a cell of its own with the whole layer.", "the_layer_alone_in_rev-vdW-DF2": {"copies_by_their_bonds": {"Ta to 1 Si": 9, "Ta to 3 Si and 1 Ta": 4, "Ta to 3 Si and 2 Ta": 3, "Ta to 2 Si and 1 Ta": 3, "Ta to 4 Si and 3 Ta": 3, "Ta to 5 Si and 2 Ta": 3, "Ta to 2 Si": 2}, "contacts_of_bonding_length_between_copies": {"Ta–Ta": 88}, "it_rebuilds_the_face": "It moves atoms of the slab by up to about 1.7 Å."}, "search": "The learned potential PET-MAD began 18 scans and 40 guesses with the bonds half made, and refined the lowest. DFT tried 3 of its lowest paths, and a lower one may exist. Moves between sites are taken to be faster than the step.", "known_errors": ["Against 15 barriers of small molecules on Ru, Rh, Ir and NiAl, derived from measurements (three are those of functionals that match molecular beams, one of them RPBE), the mean absolute error was 0.41 eV (46% of the mean size) in rev-vdW-DF2, 0.50 (55%) in r²SCAN+rVV10, 0.35 (39%) in optB88-vdW and 0.16 (18%) in RPBE. On average rev-vdW-DF2 put the 7 from the gas 0.56 eV (77%) too low, the 5 splittings on the surface 0.29 eV (31%) too low and the 3 recombinations 0.28 eV (22%) too high. In rev-vdW-DF2, 29 differences between them of over 0.2 eV (0.87 on average) were 58% off, and 86% had the right sign. So rev-vdW-DF2 missed our pass mark (0.2 eV and 25%, with differences under 50% off and 85% right in sign). RPBE met it. Trends between faces are barely tested. No measured case had a halogen, a precursor or a large ligand, or was on Mo or a silicide.", "That check is of clean faces. Among spectators only two values were checked, water's binding among O on Ru and CO's barrier to burning among O on Rh (with 0.44 of a layer, against the measured 0.5), and the mean absolute error was 0.18 eV (20% of the mean size) in rev-vdW-DF2, 0.33 (37%) in r²SCAN+rVV10, 0.18 (21%) in optB88-vdW and 0.27 (30%) in RPBE. These are too few for a pass.", "A lower arrangement may exist. A fragment that is no step's reactant has seldom had such a start.", "Of 161 random states and tops on covered faces, a search twice as long from another seed found one lower by over 0.1 eV for 29 (18%), by 1.12 eV at most, and only a higher one for 25. It found one for 1 of the 2 that had none.", "In 14 random cases with no spin in the narrower cells, VASP's r²SCAN+rVV10 gave the saddles' heights over their two ends within 0.008 eV of this program's on average (1.0% of their mean size), and 0.04 eV at worst."], "outcome": "The top is a saddle that was converged on DFT's forces, with a negative curvature along its mode. DFT relaxations from its two sides gave the structures before and after it. Those could stop at 0.05 eV/Å, so either may be a shelf and no true minimum.", "top_above_the_reactants_eV": {"covered": {"rev-vdW-DF2": 0.16, "r²SCAN+rVV10": 0.11, "optB88-vdW": 0.23, "RPBE": 0.29, "range": "0.18 eV, 91% of their mean size (0.12 eV without RPBE)"}}, "top_above_the_free_molecule_eV": {"covered": {"rev-vdW-DF2": -3.42, "r²SCAN+rVV10": -3.86, "optB88-vdW": -3.32, "RPBE": -2.41, "range": "1.45 eV, 45% of their mean size (0.54 eV without RPBE)", "signs": "agree"}, "clean": {"rev-vdW-DF2": -1.55, "r²SCAN+rVV10": -1.73, "optB88-vdW": -1.36, "RPBE": -0.38}}, "rise_of_the_top_from_the_clean_face_eV": {"rev-vdW-DF2": -1.86, "r²SCAN+rVV10": -2.14, "optB88-vdW": -1.96, "RPBE": -2.03, "range": "0.28 eV, 14% of their mean size (0.28 eV without RPBE)", "signs": "agree"}, "rates": {"about": "By transition-state theory, at kT/h over the highest in free energy of the top and the two sides, with no tunnelling, diffusion or count of equivalent paths. Where two fragments meet, a constant is per site, and is to be multiplied by both coverages. The adsorbate's atoms vibrate harmonically on a rigid slab, with imaginary modes and those under 50 cm⁻¹ raised to that, which understates the entropy of what is loosely bound. They leave out the layer's own vibrations and the entropy of its arrangements. The products apart have no energy here, so no rise to them is counted.", "°C": [200, 300, 400], "forward": {"rev-vdW-DF2_zero_point_change_to_the_top_eV": -0.06, "rev-vdW-DF2_prefactor_over_the_top_at_300_°C_per_s": "9.9e+12", "log10_rate_constant_per_s": {"rev-vdW-DF2": [11.9, 12.1, 12.3], "r²SCAN+rVV10": [12.4, 12.6, 12.7], "optB88-vdW": [11.1, 11.5, 11.7], "RPBE": [10.5, 11.0, 11.3], "range": [1.9, 1.6, 1.4], "range_without_RPBE": [1.3, 1.1, 1.0]}}, "from_the_gas": {"about": "Of an ideal gas that is trapped at every collision, and then either leaves or takes this step, on 15 sites a nm².", "collisions_per_site_and_s_at_10_Pa": [9300.0, 8500.0, 7800.0], "log10_chance_per_collision": {"rev-vdW-DF2": [0.0, 0.0, 0.0], "r²SCAN+rVV10": [0.0, 0.0, 0.0], "optB88-vdW": [0.0, 0.0, 0.0], "RPBE": [0.0, 0.0, 0.0], "range": [0.0, 0.0, 0.0], "range_without_RPBE": [0.0, 0.0, 0.0]}}}, "in_rev-vdW-DF2": {"apart": {"SiH3N(CH3)2*": "N to 1 Ta; Si to 4 Ta; H to 1 Ta (×2)", "H*": "H to 2 Ta"}, "along_the_path": {"before": {"eV_against_the_top_on_the_structures_mesh": -0.19, "parting_Si10–H11_Å": 1.71, "bonded": "N to 1 Ta; Si to 4 Ta; H to 1 Ta (×2)"}, "top": {"eV_against_the_top_on_the_structures_mesh": 0.0, "parting_Si10–H11_Å": 2.09, "bonded": "N to 1 Ta; Si to 4 Ta; H to 2 Ta; H to 1 Ta"}, "after": {"eV_against_the_top_on_the_structures_mesh": -0.34, "parting_Si10–H11_Å": 3.07, "bonded": "N to 1 Ta; Si to 4 Ta; H to 3 Ta; H to 1 Ta"}}, "at_the_top": {"bonds_to_the_slab_Å": {"N5–Ta(l)": [2.25], "Si10–Ta(l)": [2.65, 2.66, 2.79, 3.13], "H11–Ta(l)": [1.89, 2.21], "H13–Ta(l)": [1.96]}, "own_bonds_Å": {"C1–N5": 1.48, "N5–C6": 1.48, "N5–Si10": 1.91, "Si10–H12": 1.51, "Si10–H13": 1.64}, "bader_charge_e": -1.08, "bader_charges_e": {"C1": 0.29, "N5": -1.37, "C6": 0.29, "Si10": 1.4}, "work_function_eV": {"the_layer_alone": 4.36, "with_it": 4.01}, "wavenumbers_cm-1": "393i 85 105 134 181 205 226 244 279 328 355 407 501 536 648 732 762 894 1016 1075 1102 1134 1206 1337 1382 1406 1413 1420 1430 1442 1445 1524 2044 2889 2909 2950 2973 3005 3028", "structure_Å": "C1 0.00 0.00 5.53; H2 0.94 -0.54 5.39; H3 0.05 0.57 6.48; H4 -0.82 -0.74 5.60; N5 -0.25 0.92 4.40; C6 -1.50 1.66 4.66; H7 -1.72 2.34 3.83; H8 -1.42 2.24 5.60; H9 -2.34 0.95 4.76; Si10 1.26 2.00 3.96; H11 1.88 0.04 3.62; H12 1.70 2.36 5.36; H13 0.38 3.33 3.63; Ta(l) 0.08 0.05 2.35; Ta(l) 2.72 0.80 2.10; Ta(l) 3.35 3.59 2.25; Ta(l) 0.72 3.30 1.70"}}, "doubts": ["Some of these results are doubtful; see the notes after them."], "notes_on_the_results": {"doubts": ["In rev-vdW-DF2 1 of 5 starts of SiH3N(CH3)2* didn't stay as they were. The lowest of those became SiH2N(CH3)2* + H*, 0.24 eV below the given state, which may be short-lived.", "On PET-MAD 74 of 112 starts of SiH3N(CH3)2* broke up, so it may split as it lands. Its state is only the lowest that stayed whole."]}, "run_times": ["a search for a fragment's layers with the learned potential PET-MAD (117 atoms): 2,686 s on 16 vCPUs (AMD EPYC).", "anneals by molecular dynamics, and relaxations with a learned potential, and not DFT (114 atoms): 105 s on one shared H100.", "relaxations with a learned potential, and not DFT (114 atoms): 2 s on one shared H100.", "rev-vdW-DF2 relaxation of a slab in our DFT code, 5 runs (114 atoms): 230 to 282 s each on 16 vCPUs (AMD EPYC, Intel Xeon).", "rev-vdW-DF2 single point on a slab in our DFT code, with a search for lower electronic states, 2 runs (114 atoms): 65 to 702 s each on 16 vCPUs (AMD EPYC).", "a search for a fragment's poses with the learned potential PET-MAD (127 atoms): 1,540 s on 16 vCPUs (AMD EPYC).", "a search for a step's saddles with the learned potential PET-MAD (127 atoms): 1,613 s on 16 vCPUs (Intel Xeon).", "rev-vdW-DF2 search for a saddle and its ends in our DFT code, with the learned potential PET-MAD choosing the steps (127 atoms): 9,505 s on 16 vCPUs (Intel Xeon).", "a run of our DFT code that needed more memory, 2 runs (114 to 127 atoms): 266 to 311 s each on 16 vCPUs (AMD EPYC).", "rev-vdW-DF2 single point on a slab in our DFT code, with a search for lower electronic states, 2 runs (114 to 127 atoms): 350 to 527 s each on 32 vCPUs (AMD EPYC, Intel Xeon).", "r²SCAN+rVV10 single point on a slab in our DFT code, with a search for lower electronic states, 2 runs (114 to 127 atoms): 364 to 786 s each on 16 vCPUs (AMD EPYC, Intel Xeon).", "optB88-vdW single point on a slab in our DFT code, with a search for lower electronic states, 2 runs (114 to 127 atoms): 337 to 466 s each on 16 vCPUs (Intel Xeon).", "RPBE single point on a slab in our DFT code, with a search for lower electronic states, 2 runs (114 to 127 atoms): 189 to 431 s each on 16 vCPUs (AMD EPYC, Intel Xeon).", "rev-vdW-DF2 force constants of an adsorbate by finite differences in our DFT code, 3 runs (127 atoms): 814 to 3,479 s each on 16 vCPUs (AMD EPYC, Intel Xeon)."]}